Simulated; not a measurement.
{"formula": "In2Ti2O7", "space_group": "C2/m", "property": "surface energy and band edges", "of": {"face": "(0 1 0)", "termination": "In, with 2 O at 0.17 Å beneath it as cut"}, "method": {"name": "r²SCAN on a slab, with HSE06 for the band edges that are marked so", "program": "dft", "known_error": "In our tests on ten faces, ionisation energies were on average 0.4 eV off in HSE06 and 0.8 in r²SCAN, and up to 1.1 and 1.7 too low (MgO), and seven faces' affinities 0.3 and 0.4 eV off on average, and up to 0.9 and 1.2; the surface energy is untested."}, "notes": ["The band edges are the crystal's own, and leave out the face's states in the gap.", "The cut breaks 12.0 In–O (2.12 Å) bonds per nm², for the two new faces together.", "The slab is bare and stoichiometric. A learned potential (PET-OMat) chose its cut and starting positions, from which r²SCAN relaxed it, with its middle held. A reconstruction may have been missed.", "The remaining notes are on the crystal's structure and ground state.", "In a wide-gap oxide of Ti, V, Nb, Ta, Mo or W, the gap in r²SCAN is typically 0 to 15% below the measured edge of absorption, by our tests."], "values": {"surface_energy_J_per_m2": 1.17, "ionisation_energy_eV": 7.33, "electron_affinity_eV": 3.52, "ionisation_energy_hse06_eV": 8.03, "electron_affinity_hse06_eV": 3.16, "gap_at_face_eV": 3.39, "filled_surface_states_above_valence_top_eV": 0.24, "empty_surface_states_below_conduction_bottom_eV": 0.17, "tensile_surface_stress_averaged_over_directions_N_per_m": 0.5, "outer_atoms_move_out_from_slab_middle_A": {"In": -0.22}}, "structure": {"cell": {"a": 6.493, "b": 9.064, "c": 5.208, "beta": 100.72}, "sites": [["In", "4g", 0, 0.3117, 0], ["Ti", "4i", 0.2501, 0, 0.3994], ["O", "2c", 0, 0, 0.5], ["O", "4i", 0.429, 0, 0.7271], ["O", "8j", 0.2322, 0.1699, 0.2062]], "relaxed_in": "r²SCAN", "starting_structure": "a calculated one, made by putting other elements into a structure from the Materials Project or the Crystallography Open Database and relaxing it with the learned potential PET-OMat", "slab": {"atoms": 55, "thickness_A": 22.7, "surface_cell": {"a": 5.21, "b": 6.49, "gamma": 79.3}}}, "ground_state": {"method": "r²SCAN", "program": "dft", "energy_above_hull_meV_per_atom": 33, "magnetic_order": "none"}, "run_times": {"this_property": ["The learned potential PET-OMat, first guess at the structure, which DFT may not use (11 atoms): 10 s on 4 vCPUs (AMD EPYC).", "The learned potential PET-OMat, screening and relaxations of candidate slabs, 3 runs (at most 128 atoms): from 41 s (1 face) to 6.5 min (14 faces) on 16 vCPUs, summing to 8.6 min.", "r²SCAN relaxation in a fixed cell, 2 runs (12 k-points, cell with vacuum): 15 s (22 atoms, 5 steps) and 28 s (33 atoms, 4 steps) on 4 vCPUs.", "r²SCAN relaxation in a fixed cell, 4 runs (cell with vacuum): from 16 s (33 atoms, 6 k-points, 7 steps) to 24 s (55 atoms, 12 k-points, 4 steps) on 16 vCPUs (AMD EPYC), summing to 76 s.", "r²SCAN single point, 8 runs: from 5 s (11 atoms, 80 k-points) to 58 s (33 atoms, 16 k-points, cell with vacuum) on 4 vCPUs, summing to 2.3 min.", "r²SCAN single point, 4 runs (cell with vacuum): from 13 s (33 atoms, 16 k-points) to 23 s (55 atoms, 16 k-points) on 16 vCPUs (AMD EPYC), summing to 68 s.", "r²SCAN single point with band energies, 3 runs (cell with vacuum): from 35 s (33 atoms, 16 k-points, bands at 38 k-points) to 45 s (55 atoms, 12 k-points, bands at 29 k-points) on 16 vCPUs (AMD EPYC), summing to 1.9 min.", "r²SCAN single point with band energies, 2 runs (11 atoms, bands at 1 k-point): 6 s (36 k-points) and 6 s (48 k-points) on 4 vCPUs (AMD EPYC).", "HSE06 single point with band energies (11 atoms, 36 k-points, bands at 5 k-points): 15 s on 16 vCPUs (AMD EPYC).", "HSE06 single point, 3 runs (cell with vacuum): from 3.3 min (22 atoms, 9 k-points) to 4.4 min (33 atoms, 6 k-points) on 16 vCPUs (AMD EPYC), summing to 11 min.", "Together these used 6.8 vCPU-hours.", "These runs were for 3 cuts of its faces together."]}}